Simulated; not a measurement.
{"formula": "CaFe2P2", "space_group": "I4/mmm", "property": "phonon spectrum", "method": {"name": "harmonic phonons by finite displacements in r²SCAN", "program": "The DFT code for the forces and phonopy 4.13 for the interpolation, with our own scripts for the force constants and sums", "known_error": "In our tests on crystals that r²SCAN makes magnetic metals, the highest optical frequency at Γ, without any longitudinal shift, was typically 4% from the measured one and at worst 19% (12 crystals), but it gave a stable ferromagnet (hcp Co) a large imaginary mode in two programs."}, "notes": ["The force constants are from frozen waves at 8 distinct wavevectors, on a superlattice that is at least 10 Å across.", "Its magnetic state has less symmetry than its space group, as has any distortion that comes with it, which can split modes, and where it makes two kinds of one named point, the softer is listed.", "The electrons are smeared by 0.15 eV, which weakens any anomaly that comes from the Fermi surface.", "The sums over the modes are given whether or not the crystal survives to each temperature, and leave out anharmonicity, thermal expansion, the electrons' part and the spins' part.", "The k-points can move a metal's low modes far: in our tests a denser mesh raised one by half in one metal, and made a large imaginary one real in another.", "An instability that the Fermi surface causes between the calculated wavevectors could be missed, as could a weak one to a uniform strain.", "The Debye temperature is that of a Debye spectrum with the same mean frequency, and can lie far from the usual one, which rests on the sound waves.", "The dispersion's lines are in the reciprocal axes of the conventional cell, and run from Γ up to the wave that doubles the primitive cell. A point with * is interpolated, which is least sure for the lowest branches, and can make a real mode imaginary. The moments make some equivalent directions unlike. Each line is only one of those, and its indices don't say which.", "Wavevectors q are in the reciprocal axes of the conventional cell.", "The remaining notes are on the crystal's structure and ground state.", "In square sheets of Fe in tetrahedra, r²SCAN gives moments that are too large, and often a gap. Real crystals with such sheets are mostly metals, with smaller moments or, as in FeSe and LiFeAs, no magnetic order.", "r²SCAN can give a metal moments that are too large, or that the real one lacks, and can choose the wrong order."], "caution": "Some of these results are doubtful; see the notes after them.", "structure": {"cell": {"a": 3.79, "c": 11.166}, "sites": [["Ca", "2a", 0, 0, 0], ["Fe", "4d", 0, 0.5, 0.25], ["P", "4e", 0, 0, 0.3601]], "relaxed_in": "r²SCAN", "starting_structure": "a measured one from the Crystallography Open Database"}, "values": {"has_imaginary_modes": false, "highest_frequency_cm-1": 381, "optical_frequencies_at_gamma_cm-1": [143, 145, 158, 165, 202, 231, 289, 325, 341, 366, 367, 375], "frequencies_at_zone_boundary_cm-1": {"q = (0, 0, 1)": [59, 62, 91, 118, 125, 158, 159, 210, 228, 245, 334, 361, 366, 373, 378], "q = (1/2, 1/2, 0)": [98, 143, 157, 172, 175, 183, 188, 197, 236, 315, 339, 350, 353, 360, 370], "q = (1/2, 0, 1/2)": [115, 120, 128, 144, 145, 146, 187, 214, 225, 308, 318, 351, 357, 366, 366]}, "dispersion_cm-1": {"(ζ, 0, 0)": {"ζ = 0": [0, 0, 0, 143, 145, 158, 165, 202, 231, 289, 325, 341, 366, 367, 375], "ζ = 1/4*": [62, 79, 122, 144, 154, 157, 158, 211, 221, 285, 331, 351, 355, 365, 373], "ζ = 1/2*": [117, 118, 129, 142, 145, 148, 187, 213, 225, 307, 321, 347, 360, 364, 367], "ζ = 3/4*": [83, 94, 107, 124, 162, 163, 167, 217, 218, 247, 342, 353, 364, 369, 372], "ζ = 1": [59, 62, 91, 118, 125, 158, 159, 210, 228, 245, 334, 361, 366, 373, 378]}, "(ζ, ζ, 0)": {"ζ = 0": [0, 0, 0, 143, 145, 158, 165, 202, 231, 289, 325, 341, 366, 367, 375], "ζ = 1/8*": [39, 56, 93, 149, 150, 153, 164, 208, 226, 284, 329, 344, 357, 369, 375], "ζ = 1/4*": [73, 105, 147, 157, 160, 163, 174, 214, 223, 282, 334, 335, 351, 372, 377], "ζ = 3/8*": [100, 139, 144, 165, 168, 169, 204, 210, 235, 307, 318, 339, 359, 365, 375], "ζ = 1/2": [115, 141, 150, 164, 173, 175, 199, 215, 238, 313, 331, 350, 351, 363, 368]}, "(0, 0, ζ)": {"ζ = 0": [0, 0, 0, 143, 145, 158, 165, 202, 231, 289, 325, 341, 366, 367, 375], "ζ = 1/4*": [20, 21, 30, 139, 142, 158, 166, 203, 231, 278, 334, 340, 366, 368, 375], "ζ = 1/2*": [39, 41, 58, 130, 135, 159, 166, 206, 230, 261, 337, 348, 366, 371, 377], "ζ = 3/4*": [53, 56, 81, 122, 128, 158, 162, 209, 228, 249, 335, 357, 366, 372, 378], "ζ = 1": [59, 62, 91, 118, 125, 158, 159, 210, 228, 245, 334, 361, 366, 373, 378]}}, "density_of_states": {"bin_width_cm-1": 20, "percent_of_modes": [0, 0, 1, 2, 4, 6, 6, 13, 10, 4, 8, 5, 1, 2, 2, 3, 5, 13, 14, 0]}, "mean_frequency_cm-1": 231, "mean_frequency_by_element_cm-1": {"Ca": 153, "Fe": 222, "P": 280}, "debye_temperature_of_the_mean_frequency_K": 444, "widest_gap_cm-1": 0, "zero_point_energy_meV_per_atom": 43.0, "vibrational_free_energy_meV_per_atom": {"50 K": 43, "100 K": 41, "200 K": 28, "298 K": 5, "600 K": -106, "1000 K": -311}, "vibrational_entropy_J_per_K_mol_atoms": {"50 K": 1.6, "100 K": 7.0, "200 K": 18.0, "298 K": 26.4, "600 K": 42.7, "1000 K": 55.2}, "isochoric_heat_capacity_J_per_K_mol_atoms": {"50 K": 4.2, "100 K": 11.7, "200 K": 19.5, "298 K": 22.2, "600 K": 24.2, "1000 K": 24.7}, "isochoric_specific_heat_at_298_K_J_per_g_K": 0.519, "mean_on_site_force_constant_N_per_m": {"Ca": 57, "Fe": 194, "P": 160}, "rms_displacement_along_one_axis_at_298_K_Å": {"Ca": 0.099, "Fe": 0.081, "P": 0.086}, "rms_displacement_along_one_axis_at_0_K_Å": {"Ca": 0.054, "Fe": 0.042, "P": 0.049}, "rms_displacement_by_axis_at_298_K_Å": {"Ca": {"c": 0.103, "perpendicular to c": 0.096}, "Fe": {"c": 0.097, "perpendicular to c": 0.071}, "P": {"c": 0.095, "perpendicular to c": 0.081}}}, "ground_state": {"method": "r²SCAN", "program": "dft", "energy_above_hull_meV_per_atom": 0, "magnetic_order": "antiferromagnetic"}, "notes_on_the_results": {"notes": ["The zone's boundary is listed only where a wave doubles the cell. The softest mode there has 67% of its kinetic energy on Fe and 33% on P, and moves the atoms mostly perpendicular to c.", "The spectrum has no gap wider than 6 cm⁻¹.", "It's calculated as a metal, without LO–TO splitting, so if the real crystal has a gap, the top of each band of modes may be too low.", "The forces are those of its calculated antiferromagnetic order at 0 K.", "The remaining notes are on the crystal's structure and ground state.", "Its volume ends 8% larger and its cell's c ends 12% longer than in the measured structure from which it began, which is beyond the usual error.", "In its magnetic order, a distortion strains the crystal by up to 1.3%, which is averaged out in the structure that is given."]}, "run_times": {"this_property": ["r²SCAN single point, 36 runs (spin-polarised): from 21 s (10 atoms, 720 k-points) to 3.6 min (20 atoms, 360 k-points) on 16 vCPUs (AMD EPYC), summing to 66 min.", "phonopy, phonon spectrum and thermal properties from given force constants (5 atoms): 2 s on 4 vCPUs (AMD EPYC).", "phonopy, phonon density of states from given force constants (5 atoms): 2 s on 4 vCPUs (AMD EPYC).", "phonopy, phonon dispersion from given force constants (5 atoms): 1 s on 4 vCPUs (AMD EPYC).", "Together these used 17 vCPU-hours."]}}